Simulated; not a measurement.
{"material": "amorphous P₀.₈La₀.₂O₂.₃ on GaN", "family": "amorphous insulators on GaN and silicon carbide", "design": {"channel": "GaN", "host": "P", "guest": "La", "share": 0.2, "nitrogen": 0}, "what": "one cell of amorphous P₀.₈La₀.₂O₂.₃", "formula": "La6O69P24", "method": "Quenched from the melt with the learned potential PET-MAD, which also gave the vibrations, and relaxed with its cell in r²SCAN (our DFT code). The gap with vibrations is from one snapshot, so its difference from the gap at rest is noisy. A gap is at Γ. It passes over one filled level for every 20 anions, and up to as many empty ones that are spread over fewer than ten atoms. The optical permittivity is from r²SCAN in VASP.", "check_against_measurements": {"summary": "Barriers for holes were compared with 18 photoemission values from three groups, mostly of simple oxides on GaN. A change of insulator within one group's values was 0.63 eV off, against 1.03 eV for predicting no change, but among the metal oxides alone it was hardly better than predicting no change. Barriers for electrons failed the same check (1.6 eV off, no better than no change), and oxynitrides, the interface's own dipole and the other properties are unchecked.", "properties": {"barrier for holes": {"bar": "missed, with an error in a change of 0.63 eV, where 0.5 was allowed and predicting no change gives 1.03", "least_change_taken_as_resolved": "0.65 eV"}}, "failed": {"barrier for electrons": "an error in a change of 1.63 eV, against a bar of 0.50 and 1.60 for predicting no change"}}, "known_limit": "Against 12 measured cases on GaN and SiC, ten of this method's conduction edges were within about 0.8 eV, as often high as low. MgO's was about 3 eV too low, and that of an oxide of Al and Ti 1.5 eV too high. So a change in the barrier for electrons between insulators was no better than predicting none.", "caveats": ["By our own rule, a cell is partly crystallised if its cations' strongest Bragg peak is over half a perfect crystal's. Glassy ones have 0.15 to 0.4 of it, and some lie between.", "The hybrid's gaps of these glasses can miss those of real films by about 2 eV either way. Silica's is 9.9 eV against a measured 8.9 (Afanas'ev and Stesmans, 2000), and MgO's barriers on GaN are 2.3 eV for holes and 0.1 for electrons, against a measured 1.2 and 2.8 (Supardan and colleagues, 2019)."], "quench_ps": 14.4, "partly_crystallised": false, "density_g_cm3": 2.617, "optical_permittivity_zz": 2.254, "gap_ev": {"r2scan": 4.961, "hse06": 6.728, "dielectric_dependent_pbe0": 9.475, "dielectric_dependent_pbe0_with_vibrations": 9.21}, "cations": {"La": {"anions_around": 7.167, "median_bond_angstrom": 2.51}, "P": {"anions_around": 4.0, "median_bond_angstrom": 1.561}}, "largest_force_left_ev_angstrom": 0.258, "structure_from_learned_potential": {"lattice_angstrom": [[11.769, 0.0, 0.0], [0.0, 11.769, 0.0], [0.0, 0.0, 11.769]], "sites_fractional": [["O", 0.7593, 0.884, 0.715], ["P", 0.2997, 0.0924, 0.4073], ["O", 0.5662, 0.3903, 0.1899], ["O", 0.6514, 0.6408, 0.1764], ["P", 0.4647, 0.436, 0.253], ["O", 0.3625, 0.9998, 0.3242], ["O", 0.3419, 0.8421, 0.7693], ["P", 0.4159, 0.1009, 0.2454], ["O", 0.7453, 0.042, 0.0422], ["O", 0.057, 0.3112, 0.9988], ["P", 0.5506, 0.6789, 0.2468], ["O", 0.8898, 0.928, 0.2921], ["O", 0.6537, 0.2171, 0.4366], ["O", 0.0402, 0.3721, 0.2111], ["O", 0.1739, 0.0821, 0.4043], ["P", 0.9076, 0.8713, 0.1716], ["P", 0.6554, 0.8852, 0.7981], ["P", 0.1889, 0.7126, 0.3394], ["O", 0.5837, 0.9055, 0.1018], ["P", 0.1761, 0.2267, 0.9873], ["O", 0.1637, 0.4867, 0.0672], ["O", 0.6539, 0.4944, 0.6879], ["O", 0.4724, 0.3834, 0.385], ["La", 0.0487, 0.9516, 0.4946], ["O", 0.9478, 0.9752, 0.8858], ["O", 0.6497, 0.4861, 0.4598], ["O", 0.2807, 0.6221, 0.3962], ["O", 0.3924, 0.1046, 0.125], ["O", 0.3548, 0.0908, 0.5219], ["O", 0.6685, 0.2871, 0.7325], ["O", 0.2332, 0.7654, 0.2376], ["O", 0.5198, 0.3645, 0.5894], ["La", 0.8326, 0.5056, 0.5619], ["O", 0.8106, 0.678, 0.6669], ["O", 0.4505, 0.5496, 0.5133], ["O", 0.8961, 0.4043, 0.3657], ["O", 0.9529, 0.8114, 0.7523], ["O", 0.7271, 0.0473, 0.3236], ["O", 0.8336, 0.3687, 0.1527], ["O", 0.5425, 0.1133, 0.2812], ["P", 0.8521, 0.7968, 0.6627], ["P", 0.4255, 0.6706, 0.0411], ["La", 0.9177, 0.1296, 0.0075], ["O", 0.1356, 0.8939, 0.8154], ["O", 0.5006, 0.7448, 0.9544], ["O", 0.9129, 0.086, 0.4277], ["P", 0.1176, 0.3773, 0.1041], ["O", 0.4556, 0.6102, 0.795], ["P", 0.0087, 0.933, 0.7852], ["P", 0.5337, 0.4446, 0.4838], ["O", 0.5914, 0.771, 0.7671], ["O", 0.8621, 0.3741, 0.706], ["O", 0.2565, 0.2776, 0.9049], ["O", 0.3494, 0.4194, 0.2108], ["O", 0.5789, 0.9794, 0.7658], ["O", 0.79, 0.8443, 0.1148], ["O", 0.3467, 0.1914, 0.3263], ["P", 0.5512, 0.6706, 0.8515], ["La", 0.327, 0.4777, 0.9023], ["O", 0.1306, 0.1104, 0.9801], ["O", 0.0114, 0.0068, 0.6822], ["O", 0.1766, 0.5394, 0.7846], ["La", 0.4493, 0.9309, 0.5988], ["O", 0.8852, 0.845, 0.5511], ["O", 0.6552, 0.6123, 0.8945], ["O", 0.2655, 0.5688, 0.599], ["O", 0.5597, 0.7577, 0.3421], ["P", 0.6238, 0.1047, 0.3936], ["O", 0.7622, 0.3847, 0.8998], ["O", 0.9853, 0.9374, 0.1011], ["O", 0.4881, 0.5647, 0.2894], ["O", 0.0885, 0.6197, 0.3068], ["O", 0.3062, 0.6659, 0.0008], ["O", 0.4763, 0.5493, 0.0329], ["P", 0.6939, 0.9267, 0.0518], ["O", 0.9547, 0.7507, 0.2072], ["P", 0.9108, 0.4143, 0.2416], ["O", 0.8407, 0.2001, 0.8331], ["P", 0.3458, 0.6296, 0.5119], ["O", 0.7038, 0.874, 0.9198], ["O", 0.8936, 0.133, 0.2162], ["O", 0.5781, 0.0135, 0.4713], ["O", 0.2215, 0.9221, 0.6179], ["O", 0.048, 0.5718, 0.6108], ["P", 0.5844, 0.3912, 0.7127], ["P", 0.153, 0.5979, 0.6747], ["P", 0.7921, 0.3128, 0.7962], ["P", 0.8583, 0.0645, 0.3159], ["O", 0.1382, 0.7802, 0.4352], ["La", 0.6782, 0.4827, 0.0507], ["O", 0.4511, 0.7229, 0.1591], ["O", 0.4929, 0.3869, 0.8007], ["O", 0.8918, 0.6526, 0.3958], ["O", 0.2051, 0.2733, 0.1154], ["O", 0.3804, 0.7461, 0.5421], ["P", 0.959, 0.6454, 0.2913], ["O", 0.1658, 0.7315, 0.6894], ["P", 0.2249, 0.8485, 0.7234], ["O", 0.9199, 0.5488, 0.207]]}, "structure_after_r2scan": {"lattice_angstrom": [[11.537, 0.346, -0.229], [0.346, 13.107, 0.478], [-0.229, 0.478, 11.279]], "sites_fractional": [["O", 0.7467, 0.8718, 0.662], ["P", 0.2481, 0.0237, 0.2699], ["O", 0.6211, 0.4363, 0.2297], ["O", 0.6751, 0.6525, 0.2405], ["P", 0.5007, 0.4626, 0.2648], ["O", 0.3328, 0.9994, 0.1636], ["O", 0.3517, 0.7923, 0.7725], ["P", 0.3927, 0.11, 0.1665], ["O", 0.7646, 0.0264, 0.9655], ["O", 0.0515, 0.3752, 0.0431], ["P", 0.5566, 0.6825, 0.2787], ["O", 0.8459, 0.8975, 0.2831], ["O", 0.611, 0.1859, 0.3893], ["O", 0.0644, 0.4115, 0.2695], ["O", 0.1201, 0.0317, 0.2446], ["P", 0.8674, 0.8542, 0.159], ["P", 0.6403, 0.8663, 0.7446], ["P", 0.1845, 0.6962, 0.3429], ["O", 0.5635, 0.9606, 0.0242], ["P", 0.164, 0.2925, 0.0174], ["O", 0.1783, 0.515, 0.1162], ["O", 0.664, 0.4958, 0.7208], ["O", 0.4902, 0.4038, 0.398], ["La", 0.0682, 0.9344, 0.4612], ["O", 0.003, 0.9973, 0.8701], ["O", 0.6489, 0.5063, 0.4862], ["O", 0.2502, 0.5935, 0.42], ["O", 0.3813, 0.1794, 0.0602], ["O", 0.2771, 0.9551, 0.3822], ["O", 0.6923, 0.3095, 0.7873], ["O", 0.26, 0.7361, 0.2525], ["O", 0.5517, 0.3687, 0.6158], ["La", 0.8438, 0.5275, 0.6083], ["O", 0.8407, 0.695, 0.6876], ["O", 0.4331, 0.5215, 0.5432], ["O", 0.9229, 0.4357, 0.4292], ["O", 0.9408, 0.8435, 0.769], ["O", 0.6854, 0.0073, 0.3366], ["O", 0.8559, 0.3769, 0.22], ["O", 0.5178, 0.0926, 0.2227], ["P", 0.8682, 0.8033, 0.6599], ["P", 0.4581, 0.6842, 0.0494], ["La", 0.9461, 0.0954, 0.0224], ["O", 0.1505, 0.8733, 0.8047], ["O", 0.5254, 0.7479, 0.9508], ["O", 0.8912, 0.0374, 0.4114], ["P", 0.1277, 0.4176, 0.1482], ["O", 0.4847, 0.6058, 0.8188], ["P", 0.0293, 0.935, 0.7705], ["P", 0.5427, 0.452, 0.509], ["O", 0.6024, 0.7526, 0.7455], ["O", 0.8824, 0.3926, 0.7532], ["O", 0.2367, 0.3421, 0.9271], ["O", 0.4017, 0.4372, 0.1882], ["O", 0.5454, 0.9353, 0.6881], ["O", 0.7504, 0.8548, 0.0861], ["O", 0.3071, 0.1328, 0.2753], ["P", 0.5771, 0.6717, 0.8559], ["La", 0.3573, 0.4918, 0.9586], ["O", 0.1232, 0.1883, 0.0143], ["O", 0.0312, 0.9897, 0.6499], ["O", 0.1915, 0.5683, 0.8426], ["La", 0.4335, 0.8701, 0.5166], ["O", 0.9215, 0.8338, 0.5466], ["O", 0.6933, 0.6303, 0.908], ["O", 0.2574, 0.5552, 0.6391], ["O", 0.5385, 0.7493, 0.3785], ["P", 0.5765, 0.0865, 0.3577], ["O", 0.7824, 0.4037, 0.9492], ["O", 0.9622, 0.9032, 0.0982], ["O", 0.4853, 0.5798, 0.3028], ["O", 0.0756, 0.6386, 0.2875], ["O", 0.3348, 0.6723, 0.017], ["O", 0.5239, 0.5783, 0.0629], ["P", 0.6822, 0.9453, 0.9887], ["O", 0.8978, 0.7361, 0.1957], ["P", 0.9293, 0.4324, 0.2992], ["O", 0.8742, 0.2349, 0.8969], ["P", 0.3282, 0.6005, 0.5356], ["O", 0.6899, 0.8782, 0.8711], ["O", 0.8287, 0.0835, 0.1944], ["O", 0.5013, 0.02, 0.4329], ["O", 0.2345, 0.8833, 0.6015], ["O", 0.0437, 0.5687, 0.665], ["P", 0.6003, 0.4012, 0.7495], ["P", 0.1538, 0.6012, 0.7178], ["P", 0.8172, 0.3369, 0.8507], ["P", 0.8155, 0.0197, 0.3069], ["O", 0.1283, 0.7633, 0.4285], ["La", 0.7304, 0.5165, 0.0862], ["O", 0.4833, 0.74, 0.1651], ["O", 0.5007, 0.4, 0.829], ["O", 0.8951, 0.6589, 0.4159], ["O", 0.2135, 0.3174, 0.1518], ["O", 0.3652, 0.7045, 0.5471], ["P", 0.9411, 0.6512, 0.2983], ["O", 0.1586, 0.7217, 0.6905], ["P", 0.2358, 0.8173, 0.7191], ["O", 0.9059, 0.5526, 0.2355]]}, "run_times": ["r²SCAN and HSE06 on the channel's crystal in our DFT code (4 atoms): 11 s on 16 vCPUs (Intel Xeon).", "melt, quench and vibrations of the glass with PET-MAD, 6 runs (99 atoms): 812 to 2,364 s each on 4 vCPUs (AMD EPYC, Intel Xeon).", "r²SCAN relaxation of the glass in our DFT code, 6 runs (99 atoms): 220 to 445 s each on 16 vCPUs (AMD EPYC).", "levels of the glass in our DFT code, once with HSE06 and twice with dielectric-dependent PBE0, 6 runs (99 atoms): 234 to 857 s each on 16 vCPUs (AMD EPYC, Intel Xeon).", "melt and quench of the insulator on the channel with PET-MAD, 10 runs (289 atoms): 645 to 1,765 s each on 16 vCPUs (AMD EPYC, Intel Xeon).", "r²SCAN relaxation of the stack in our DFT code, 10 runs (379 atoms): 532 to 1,893 s each on 16 vCPUs (AMD EPYC, Intel Xeon)."]}